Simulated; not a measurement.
{"formula": "SrS", "space_group": "Fm-3m", "property": "point defect", "of": {"defect": "F on S's site"}, "method": {"name": "r²SCAN+rVV10 supercell at one k-point, searched from several starting structures in PBEsol, corrected for its size, and set against HSE06's band edges", "program": "VASP 6.6.1, with our DFT code for the band edges and the permittivity, and pydefect 0.10.1 for the correction", "known_error": "Twenty donors' levels were 0.15 eV from measured ones on average, but the seven deeper than 0.1 eV were 0.4 off and the worst 1.4; formation energies were 0.5 eV off for Schottky and Frenkel pairs, nearly all in halides, and a like calculation of neutral oxygen vacancies was 0.8 eV off."}, "notes": ["Charges from +1 to −1 were calculated, in a supercell of 54 atoms whose images lie 12.8 Å apart. There, at one mean-value k-point, away from Γ, VASP relaxed ten defect structures with PBEsol, and then, with r²SCAN+rVV10, the best at each charge that the defect held. A relaxation stops, often at its first step in the second functional, once it is predicted to gain under 4 meV more in the first or 8 meV in the second, and that gain is counted. One that runs out of steps may have up to 50 meV left. The size correction (after Kumagai and Oba) uses a static permittivity of 10.2.", "The remaining notes are on the crystal's structure and ground state.", "The gap in r²SCAN+rVV10 is typically 20 to 30% too narrow, by our tests."], "caution": "Some of these results are doubtful; see the notes after them.", "values": {"host_band_gap_eV": 3.45, "stable_charges": [1, 0], "transition_levels": [{"charges": "+1/0", "above_valence_band_eV": 3.39, "below_conduction_band_eV": 0.05, "kind": "shallow donor"}], "formation_energy_with_fermi_level_at_valence_band_top_eV": {"+1": -2.14, "0": 1.25}, "formation_energy_with_fermi_level_in_mid_gap_eV": -0.42, "growth_for_these_energies": {"favours_the_defect": "most", "chemical_potentials_from_elements_at_0_K_eV": {"F": -6.42, "S": -4.98}, "in_equilibrium_with": ["elemental Sr", "solid SrF₂ from the Materials Project"]}}, "structure": {"cell": {"a": 6.016}, "sites": [["Sr", "4a", 0, 0, 0], ["S", "4b", 0.5, 0.5, 0.5]], "relaxed_in": "r²SCAN+rVV10", "starting_structure": "a measured one from the Crystallography Open Database"}, "ground_state": {"method": "r²SCAN+rVV10", "program": "our DFT code", "energy_above_hull_meV_per_atom": 0, "magnetic_order": "none"}, "notes_on_the_results": {"notes": ["Aligned by the mean electrostatic potential, HSE06's valence-band top lies 0.40 eV below r²SCAN+rVV10's, and its conduction-band bottom 0.22 eV above r²SCAN+rVV10's, whose gap is 2.82 eV with the supercell's settings. Unless it is said below, a deep level stays put while those edges move, so its depth changes by that edge's shift.", "The level (+1/0) is shallow: no deeper state of its electron was found by a search that began in PBEsol, and a hydrogen-like model with a calculated band mass of 0.41 free-electron masses binds it by roughly 0.053 eV.", "At a charge of +1, it has 3 Sr at 2.63 to 2.67 Å, where S had 6 Sr at 3.01 Å (of which 3 Sr are now 3.53 to 3.55 Å away), and lies 0.6 Å off the site.", "At a charge of −1 the extra electrons spread widely from each of the search's usual starting structures that settled in PBEsol, whose conduction band lies too low. So three distorted starting structures were relaxed again at a k-point where that band lies 0.28 eV higher. None gave a settled structure with those electrons localised in the gap. A DX centre isn't ruled out.", "F₂ is taken as no richer than at 1000 K and 1 bar, and all else is at 0 K. With the Fermi level less than 2.14 eV above the valence-band top its energy is below zero, so it would form until it had pushed the Fermi level back.", "Only the nearest neighbours are listed, so longer bonds may be left out. HSE06 often makes so wide a gap too narrow, by a few tenths of an eV or, in the widest, by over 2 eV, so levels may lie further from one edge or both than is given, and one just inside the true gap may be missed. The edges' error also passes into the formation energies of charged states, and of those with a shallow or localised carrier."]}, "run_times": {"this_property": ["Our DFT code, r²SCAN single point, 2 runs (2 atoms): 4 s (9×9×9 k-mesh) and 6 s (6×6×6 k-mesh) on 4 vCPUs (AMD EPYC).", "Our DFT code, r²SCAN single point with band energies, 3 runs (2 atoms): from 4 s (6×6×6 k-mesh, bands at 46 k-points) to 4 s (7×7×7 k-mesh, bands at 4 k-points) on 4 vCPUs (AMD EPYC), summing to 12 s.", "Our DFT code, HSE06 single point (2 atoms, 6×6×6 k-mesh): 4 s on 16 vCPUs (AMD EPYC).", "Our DFT code, r²SCAN DFPT Γ-point phonons, permittivity and Born charges with their ground state (2 atoms, 6×6×6 k-mesh, further k-points of its own for the field's response): 7 s on 4 vCPUs (AMD EPYC).", "pydefect, finite-size charge corrections, 8 runs: 2 to 3 s each on 4 vCPUs (AMD EPYC), summing to 17 s.", "Its runs, timed or not, include those on the perfect crystal, and any on an element, but not those behind its hull of competing phases."]}}